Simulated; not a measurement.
{"formula": "PbSnAt4", "space_group": "P2/m", "property": "spin–orbit splittings at the band edges", "method": {"name": "r²SCAN with spin–orbit coupling", "program": "dft", "known_error": "In our tests on 11 semiconductors with no atom heavier than tellurium, r²SCAN's split-off energies were typically 5% under the measured ones (in Carrier and Wei, arXiv:cond-mat/0403409), while its gaps are usually too narrow, and its spin splittings have had only one test against measurement (Sakano et al., arXiv:1205.3005)."}, "notes": ["The bands, and so the gap, were made self-consistent with spin–orbit coupling, with no atom moved.", "The crystal has an inversion, which with time reversal keeps every level twofold, so no band's spins are split.", "Coordinates of k are in the reciprocal axes of the conventional cell.", "The remaining notes are on the crystal's structure and ground state.", "Nearly all the compounds of At from which the hull is built are copies of like elements' compounds, so a missing competing phase is likelier than usual.", "Spin–orbit coupling, left out unless a result names it, is strong in At. In our r²SCAN tests it raised four astatides' formation energies by 0.2 eV per At atom, lowered KAtF₄'s by as much, and narrowed the astatides' gaps by up to 0.9 eV.", "The ground state's two gaps alone don't show whether spin–orbit coupling has inverted the bands.", "Without spin–orbit coupling, the gap in r²SCAN+rVV10 of a compound of Pb, Bi or Po can be far wider than the real one, as it is in PbTe and Bi₂Te₃.", "With spin–orbit coupling a gap in r²SCAN+rVV10 is usually too narrow, unless the bands are inverted, so it needn't be nearer the real one than the gap without."], "caution": "Some of these results are doubtful; see the notes after them.", "structure": {"cell": {"a": 7.224, "b": 4.573, "c": 7.925, "beta": 90.04}, "sites": [["Pb", "1a", 0, 0, 0], ["Sn", "1f", 0, 0.5, 0.5], ["At", "2m", 0.2693, 0, 0.3375], ["At", "2n", 0.2729, 0.5, 0.8293]], "relaxed_in": "r²SCAN+rVV10", "starting_structure": "a guess, made by putting other elements into another crystal's structure, with its cell estimated from like compounds, by learned potentials and a fit to DFT's volumes"}, "values": {"r²SCAN_gap_without_the_coupling_eV": 1.55, "r²SCAN_gap_with_the_coupling_eV": 0.66, "valence_top_at": "zone-boundary point k = (0.5, 0, 0)", "conduction_bottom_at": "zone-boundary point k = (0.5, 0, 0)", "valence_spin_splitting_meV": 0, "valence_spin_splitting_coefficient_α_eV_Å": 0, "conduction_spin_splitting_meV": 0, "conduction_spin_splitting_coefficient_α_eV_Å": 0}, "ground_state": {"method": "r²SCAN+rVV10", "program": "dft", "energy_above_hull_meV_per_atom": 0, "magnetic_order": "none"}, "notes_on_the_results": {"notes": ["In so narrow a gap the coupling may have inverted the bands, which this calculation doesn't check.", "Without the coupling, neither edge is a threefold level that lies clear of the other bands, so no split-off energy is given."]}, "run_times": {"this_property": ["r²SCAN single point, 2 runs (6 atoms): 8 s (48 k-points) and 26 s (144 k-points) on 4 vCPUs.", "r²SCAN single point with band energies, 2 runs (6 atoms, 48 k-points): 15 s (bands at 15 k-points) and 20 s (bands at 94 k-points) on 4 vCPUs (AMD EPYC).", "r²SCAN+SOC single point with band energies (6 atoms, 48 k-points, with a search for the band edges over many further k-points): 94 s on 16 vCPUs (AMD EPYC).", "Together these used 30 vCPU-minutes."]}}